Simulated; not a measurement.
{"what": "Decomposition of CF2CO in the gas", "formula": "C2OF2", "about": "The first step by which one uncharged molecule falls into two, in the gas, which competes with atomic layer deposition. Routes of several steps, chains of radicals, reactions between molecules and those on surfaces weren't searched, and any of them can be far faster. The molecule is a precursor, a co-reactant or a possible by-product of a cycle that deposits a conductor, and may never have been made. Formulas show which atoms are joined, and no multiple bonds.", "method": {"program": "The DFT code, in Gaussian basis sets, with all electrons and scalar relativity (X2C), but for the values that are marked as in plane waves.", "search": "The learned potential OrbMol-v2 searched each species' shapes, conformers and spins. It also ranked the breaking of every bond outside a ring, and the usual eliminations, in which an atom or group moves through a ring of up to six to another that then leaves. It sought the saddles of up to six with low products. DFT followed the loss of each ligand from a metal, and what the potential found likeliest of the rest. Retro-ene steps, those that break two bonds of a ring, and most within one alkyl group weren't searched.", "structures": "The lowest few forms of each low spin, and the saddles, were relaxed in PBE0-D3(BJ), which also gave the harmonic vibrations. That used x2c-TZVPPall on C and H, and the energies' basis on other atoms.", "energies": "Single points on those structures, each with a search for lower electronic states, in x2c-TZVPPall (quadruple zeta from K on) with added diffuse functions, and with no counterpoise correction. Open shells are unrestricted, and so is a singlet where that lowers it. Each species has the spin that is lowest in ωB97M-V, which is the main method, and a saddle has the molecule's. ωB97M(2) is a double hybrid, which can fail badly for a partly filled d shell.", "CCSD(T)": "On restricted Hartree–Fock orbitals, in x2c-TZVPPall, plus MP2's change on going to x2c-QZVPPall with added diffuse functions. Hf to Hg instead have cc-pwCVTZ-PP and cc-pwCVQZ-PP, with core potentials. The valence is correlated, with any shells just under it. It isn't extrapolated to a complete basis.", "plane_waves": "Four functionals that are used on metals' surfaces are shown for comparison, and enter no rate. They are PAW single points on the same structures and spins, with 10 Å or more between periodic images, and cutoffs centred on 510 or 570 eV. RPBE has no dispersion, and optB88-vdW is close kin to rev-vdW-DF2, so their agreement shows little.", "thermal_terms": "An ideal gas of rigid rotors with unscaled harmonic vibrations, in one conformer. The entropy of modes under about 100 cm⁻¹ is damped by Grimme's formula. All the methods share these terms, and the spin–orbit shift.", "charges_and_bond_orders": "Intrinsic charges come from the DFT code's own form of intrinsic atomic orbitals, and bond orders are Wiberg–Mayer indices in similar orbitals.", "rates": "A channel with a saddle has transition-state theory's rate, with no tunnelling. One without is a rough ceiling, as no path was calculated: the equilibrium constant, times the rate at which its products would rejoin at every collision of hard spheres 5 Å across. That ceiling and kT/h cap every channel. A barrier to rejoining, a change of spin or the need to line up can make the real rate lower by powers of ten. Each is then slowed to 100 Pa of N2 by Lindemann and Hinshelwood's formula, with strong collisions and harmonic states. They're forward rates alone, and an error of 10 kJ/mol changes one 8-fold at 300 °C. The shared entropies' error can be tenfold too, and isn't in the spread."}, "check_against_measurements": "On 36 measured main-group bond enthalpies (nearly all to H, halogens or alkyls, and none of them to Ga or In), ωB97M-V is off by a mean of 10 kJ/mol (3.1%), and passes the marks that were set beforehand. Those had too few cases like this molecule's fastest channel to check it. Against 5 measured rates of silanes' and aluminium alkyls' eliminations at high pressure, the rates were off by a mean factor of 18.1 in ωB97M-V, 19.8 in PBE0-D3(BJ) and 86.0 in r²SCAN-D4. As free-energy barriers, in ωB97M-V, 8 differences between them of over 0.2 eV (0.68 on average) were 29% off, and 100% had the right sign. So ωB97M-V missed our pass mark (tenfold, with differences under 50% off and 85% right in sign). No transition metal's rate was checked, nor the slowing at low pressure.", "searched": {"starts_of_the_molecule": 16, "channels_ranked_by_the_learned_potential": 3, "saddles_sought": 0, "saddles_that_it_found": 0}, "doubts": ["A molecule with a ring or a multiple bond often falls apart fastest by a shift of hydrogen, a retro-ene step or its ring's opening, which the total lacks."], "channels": [{"reaction": "CF2CO → CF2 + CO", "how": "a covalent bond breaks", "products_less_the_molecule": {"enthalpy_at_298_K_kJ_per_mol": {"ωB97M-V": 2.5, "PBE0-D3(BJ)": 56.6, "r²SCAN-D4": 52.4, "ωB97M(2)": -0.4, "CCSD(T)": -5.8}, "agreement": "They disagree on its sign, and span 62 kJ/mol.", "the_same_in_plane_waves": {"rev-vdW-DF2": 54.1, "r²SCAN+rVV10": 51.6, "optB88-vdW": 47.9, "RPBE": 31.3}, "PBE0-D3(BJ)_entropy_at_298_K_and_1_bar_J_per_mol_K": 150}, "ceiling_on_the_forward_rate_at_300_°C": {"log10_per_s_in_100_Pa_of_N2": {"ωB97M-V": 6.9, "PBE0-D3(BJ)": 4.9, "r²SCAN-D4": 5.1, "ωB97M(2)": 6.9, "CCSD(T)": 6.9}, "in_ωB97M-V": {"at_high_pressure": {"log10_per_s": 13.1, "Arrhenius_energy_kJ_per_mol": 5, "log10_of_the_prefactor_per_s": 13.5}, "log10_of_the_share_of_10_Pa_of_this_reactant_that_this_step_alone_would_split_at_equilibrium": 0.0}}}], "these_channels_together": {"conditions": "10 Pa of the vapour in 100 Pa of N2. In ωB97M-V at 300 °C the fastest is CF2CO → CF2 + CO, which has only a ceiling. It's for single molecules, with no oligomer counted.", "fastest_of_them_at_300_°C": "the same in every method", "log10_of_the_ceiling_on_the_forward_rate_per_s": {"100 °C": {"ωB97M-V": 7.0, "PBE0-D3(BJ)": 2.7, "r²SCAN-D4": 3.1, "ωB97M(2)": 7.0, "CCSD(T)": 7.0}, "200 °C": {"ωB97M-V": 6.9, "PBE0-D3(BJ)": 4.1, "r²SCAN-D4": 4.4, "ωB97M(2)": 6.9, "CCSD(T)": 6.9}, "300 °C": {"ωB97M-V": 6.9, "PBE0-D3(BJ)": 4.9, "r²SCAN-D4": 5.1, "ωB97M(2)": 6.9, "CCSD(T)": 6.9}, "400 °C": {"ωB97M-V": 6.8, "PBE0-D3(BJ)": 5.4, "r²SCAN-D4": 5.6, "ωB97M(2)": 6.8, "CCSD(T)": 6.8}}, "spread_across_methods_in_powers_of_ten": {"100 °C": 4.3, "200 °C": 2.9, "300 °C": 2.0, "400 °C": 1.4}, "°C_at_which_the_ceiling_on_the_forward_rate_reaches_0.01_per_s": {"ωB97M-V": "under 25", "PBE0-D3(BJ)": "under 25", "r²SCAN-D4": "under 25", "ωB97M(2)": "under 25", "CCSD(T)": "under 25"}, "°C_at_which_CF2CO → CF2 + CO_alone_would_split_1%_of_10_Pa_of_its_reactant_at_equilibrium": {"ωB97M-V": "under 25", "PBE0-D3(BJ)": "under 25", "r²SCAN-D4": "under 25", "ωB97M(2)": "under 25", "CCSD(T)": "under 25"}}, "species": [{"species": "CF2CO", "spin_in_ωB97M-V": "singlet", "in_PBE0-D3(BJ)": {"bond_lengths_Å": {"C–O": [1.16], "C–C": [1.31], "C–F": [1.32]}, "dipole_moment_D": 0.07, "highest_filled_level_eV": -7.0, "orbital_gap_eV": 4.38, "zero_point_energy_kJ_per_mol": 47.6, "entropy_at_298_K_J_per_mol_K": 288, "atoms_Å": "O 0.000 0.000 0.000; C -0.888 -0.680 0.320; C -1.890 -1.446 0.680; F -2.751 -1.955 -0.183; F -2.125 -1.775 1.938"}}, {"species": "CO", "spin_in_ωB97M-V": "singlet", "in_PBE0-D3(BJ)": {"bond_lengths_Å": {"C–O": [1.12]}, "atoms_Å": "C 0.000 0.000 0.000; O -1.112 0.001 -0.160"}}, {"species": "CF2", "spin_in_ωB97M-V": "singlet", "in_PBE0-D3(BJ)": {"bond_lengths_Å": {"C–F": [1.3]}, "atoms_Å": "F 0.000 0.000 0.000; C 1.079 0.427 -0.578; F 0.774 0.494 -1.836"}}], "relaxed_again_in_plane_waves": {"method": "From the same search, relaxed in rev-vdW-DF2 with the spin held, and with vibrations by finite differences. Its entropy is harmonic, at 1 bar, with softer modes raised to 50 cm⁻¹.", "species": [{"species": "CF2CO", "in_rev-vdW-DF2": {"spin": "singlet", "entropy_at_298_K_J_per_mol_K": 295, "wavenumbers_cm⁻¹_(imaginary_as_negative)": "147 193 346 442 652 786 1224 1413 2185"}}]}, "run_times": ["search over shapes, conformers and spins, with the learned potential OrbMol-v2, 3 runs (2 to 5 atoms): 7 to 19 s each on 4 vCPUs (AMD EPYC, Intel Xeon).", "rev-vdW-DF2 relaxations and vibrations in plane waves, in the DFT code (5 atoms): 250 s on 8 vCPUs (AMD EPYC).", "single points in four functionals in plane waves, in the DFT code, 4 runs (2 to 5 atoms): 57 to 104 s each on 8 vCPUs (AMD EPYC).", "PBE0-D3(BJ) relaxations and vibrations, in the DFT code, 3 runs (2 to 5 atoms): 9 to 46 s each on 4 vCPUs (AMD EPYC).", "single points in four functionals, with PBE0's charges and bond orders, in the DFT code, 3 runs (2 to 5 atoms): 7 to 26 s each on 4 vCPUs (AMD EPYC).", "survey of the ways to fall apart, with the learned potential OrbMol-v2 (5 atoms): 14 s on 4 vCPUs (AMD EPYC).", "CCSD(T) in a triple-zeta basis, and MP2 in a quadruple-zeta one, in the DFT code (5 atoms): 9 s on 8 vCPUs (AMD EPYC).", "CCSD(T) in a triple-zeta basis, and MP2 in a quadruple-zeta one, in the DFT code, 2 runs (2 to 3 atoms): 4 to 9 s each on 4 vCPUs (AMD EPYC)."]}